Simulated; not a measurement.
{"formula": "Mn2Sb2O7", "space_group": "Fd-3m", "property": "relaxed structure and formation energy", "method": {"name": "r²SCAN+U (U = 1.7 eV on Mn)", "program": "dft", "known_error": "On oxides and halides with a U in our tests, it missed measured formation enthalpies by 0.03 eV per atom and volumes by 1% on average. Its competing phases and elements may have used any of our builds. Put on one zero, their energies agreed within 0.13 meV per atom in nine of ten, but about one magnetic run in fifty ended in another state."}, "notes": ["A learned potential took the relaxation's first steps, and DFT finished it. No distortion of lower symmetry was looked for, except any that an order of spins or orbitals brings, so the crystal may be unstable against one.", "The values with spin–orbit coupling rest on a further run, with no atom moved and the spins started along c. All the others leave it out.", "The hull is built from a list of measured and predicted phases of these elements, in the same method. Most of those were relaxed by a learned potential and then loosely by DFT, which in a few left the potential's cell as it was.", "The energies of the metals with a U, and of O₂, F₂ and Cl₂, each have a shift that is fitted to measured formation enthalpies.", "A label such as O1 counts that element's sites, in the structure's order.", "The formation energy is relative to Mn's fitted energy, rhombohedral Sb and O₂'s fitted energy.", "A real form can lie above another if it is made at high pressure or temperature. DFT can also misrank two forms, as r²SCAN puts rutile above anatase, and hcp Co above bcc.", "Its gap is called direct or indirect in the zone of the magnetic cell, which is twice as large as the crystal's primitive cell and folds its bands.", "In our tests on oxides of divalent Mn or Ni, the gap in r²SCAN with a U was mostly too narrow, by up to 1.8 eV.", "r²SCAN+U can choose the wrong magnetic order, or give one to a crystal that really has none."], "values": {"formation_energy_eV_per_atom": -1.802, "energy_above_hull_meV_per_atom": 33, "band_gap_eV": 0.85, "gap_is_direct": false, "least_direct_gap_eV": 0.92, "density_g_per_cm3": 5.89, "volume_Å3_per_atom": 11.93, "magnetic_order": "antiferromagnetic", "kind_of_order_is_decided_in_this_method": true, "net_moment_μB_per_formula_unit": 0.0, "formation_energy_with_spin_orbit_eV_per_atom": -1.795, "band_gap_with_spin_orbit_eV": 0.85, "dimensions_of_bonding": 3, "is_polar": false, "nearest_neighbours_Å": {"Sb–O": 1.96, "Mn–O": 2.2}, "neighbours": {"Mn": "8 O (2 at 2.20 and 6 at 2.52 Å, the nearest two 180° apart)", "Sb": "6 O at 1.96 Å [SbO₆ octahedron, angles 85 to 95°]", "O1": "4 Mn at 2.20 Å", "O2": "2 Sb at 1.96 Å (133° apart) and 2 Mn at 2.52 Å"}, "shortest_distances_of_other_pairs_Å": {"Mn–Mn": 3.59, "Mn–Sb": 3.59, "Sb–Sb": 3.59}, "lowest_mixture_of_other_formulas": [{"formula": "MnSb2O6", "space_group": "P321", "share_of_atoms": 0.682, "formation_energy_eV_per_atom": -1.791, "structure_is_from": "the Materials Project"}, {"formula": "Mn3O4", "space_group": "I4_1/amd", "share_of_atoms": 0.212, "formation_energy_eV_per_atom": -2.061}, {"formula": "MnSb2O4", "space_group": "P4_2/mbc", "share_of_atoms": 0.106, "formation_energy_eV_per_atom": -1.671, "structure_is_from": "the Materials Project"}], "energy_above_that_mixture_meV_per_atom": 33}, "measured": ["Measurements find no magnetic order, down to 37 mK, by neutron diffraction, on a powder (though the spins freeze into a glass below 5.5 K; Peets et al., arXiv:1611.02811, 2016).", "The measured Weiss temperature is −49 K, by magnetometry, on a powder (Peets et al., arXiv:1611.02811, 2016).", "Measured on Mn2Sb2O7 (P3121): volume 11.80 Å³/atom (diffraction).", "Measured on Mn2Sb2O7 (P3121): volume 11.81 Å³/atom (diffraction)."], "structure": {"origin_choice": 2, "cell": {"a": 10.164}, "sites": [["Mn", "16c", 0, 0, 0], ["Sb", "16d", 0.5, 0.5, 0.5], ["O", "8a", 0.125, 0.125, 0.125], ["O", "48f", 0.4235, 0.125, 0.125]], "relaxed_in": "r²SCAN+U (U = 1.7 eV on Mn)", "before_relaxation": {"source": "a calculated one from the Materials Project", "space_group": "Fd-3m", "origin_choice": 2, "cell": {"a": 10.297}, "sites": [["Mn", "16c", 0, 0, 0], ["Sb", "16d", 0.5, 0.5, 0.5], ["O", "8a", 0.125, 0.125, 0.125], ["O", "48f", 0.4223, 0.125, 0.125]]}}, "notes_on_the_results": {"notes": ["Through its 8 O, Mn shares edges with 6 Mn and 6 Sb. Through its 6 O, Sb shares edges with 6 Mn, and corners with 6 Sb (Sb–O–Sb 133°).", "Another structure of this formula, a measured one (COD 8104321) in space group P3_121, lies 12 meV per atom below the crystal. That structure has a formation energy of −1.814 eV per atom and 11.9 Å³ per atom, and is listed with 66 atoms in its primitive cell. On its own mesh of k-points, that structure's gap is 0.9 eV in r²SCAN+U (a full calculation may find another magnetic order, and a gap that differs by about 1 eV).", "The relaxed crystal is itself among the listed phases, one from the Materials Project, and the Materials Project or the COD lists a sample in its space group.", "Occupations of the d shells' natural orbitals, out of 1 for each spin, with U = 1.7 eV on Mn: Mn, majority 1.00 × 4, 0.98 and minority 0.09, 0.03 × 2, 0.02 × 2."]}, "run_times": {"relaxation_and_ground_state": ["r²SCAN+U single point, 5 runs (22 atoms, 4×4×4 k-mesh, spin-polarised): from 14 s to 19 s (light settings) on 4 vCPUs (AMD EPYC), summing to 77 s.", "r²SCAN+U single point, 5 runs (spin-polarised): from 11 s (22 atoms, 6×6×6 k-mesh) to 35 s (44 atoms, 108 k-points) on 16 vCPUs (AMD EPYC), summing to 91 s.", "r²SCAN+U search for the lowest filling of the orbitals (22 atoms, 2×2×2 k-mesh, spin-polarised, light settings): 25 s on 4 vCPUs (AMD EPYC).", "r²SCAN+U relaxation (22 atoms, 4×4×4 k-mesh, spin-polarised, 6 steps): 8 s on 16 vCPUs (AMD EPYC).", "r²SCAN+U single point with band energies, 3 runs (44 atoms, spin-polarised): from 32 s (36 k-points, bands at 12 k-points) to 83 s (108 k-points, bands at 48 k-points) on 16 vCPUs (AMD EPYC), summing to 3.0 min.", "r²SCAN+U+SOC single point with band energies (44 atoms, 36 k-points, bands at 12 k-points): 10 min on 16 vCPUs (AMD EPYC).", "Together these used 4.1 vCPU-hours."]}}